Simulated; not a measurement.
{"formula": "CaBiSe2F", "space_group": "P4/nmm", "property": "refractive index and optical absorption", "method": {"name": "r²SCAN+rVV10 by independent particles, moved to HSE06's gap, without excitons, local fields, phonons or spin–orbit coupling", "program": "dft", "known_error": "In our test on PbTe, whose gap spin–orbit coupling nearly closes, this method falsely made it a solar cell of 28% efficiency."}, "notes": ["Local fields would lower the index and the absorption most for light polarised perpendicular to its layers. In our tests on four layered semiconductors, that index less the one within the layers was 0.2 to 0.6 too high, so a large birefringence may be half the real one, and a small one many times too small or of the wrong sign. If p, d or f levels of Bi form a band edge, spin–orbit coupling mixes them, which can shrink the spread between polarisations.", "The onsets share the error of HSE06's gap. In our tests on 56 compounds of Tl, Pb or Bi, HSE06 without spin–orbit coupling missed the measured gap by 0.5 eV on average, and was usually too wide.", "Coordinates of k are in the reciprocal axes of the conventional cell.", "The remaining notes are on the crystal's structure and ground state.", "The ground state's two gaps alone don't show whether spin–orbit coupling has inverted the bands.", "Without spin–orbit coupling, the gap in r²SCAN+rVV10 of a compound of Pb, Bi or Po can be far wider than the real one, as it is in PbTe and Bi₂Te₃.", "With spin–orbit coupling a gap in r²SCAN+rVV10 is usually too narrow, unless the bands are inverted, so it needn't be nearer the real one than the gap without."], "caution": "Some of these results are doubtful; see the notes after them.", "structure": {"origin_choice": 2, "cell": {"a": 4.04, "c": 14.39}, "sites": [["Ca", "2c", 0.25, 0.25, 0.0877], ["Bi", "2c", 0.25, 0.25, 0.64], ["Se", "2c", 0.25, 0.25, 0.398], ["Se", "2c", 0.25, 0.25, 0.8228], ["F", "2a", 0.75, 0.25, 0]], "relaxed_in": "r²SCAN+rVV10", "starting_structure": "a calculated one from the Alexandria database"}, "values": {"refractive_index_at_long_wavelengths": 3.68, "electronic_permittivity": 13.9, "refractive_index_at_589_nm": 4.47, "refractive_index_at_589_nm_by_polarisation": {"across c": 5.08, "along c": 3.24}, "birefringence_at_long_wavelengths": 1.358, "birefringence_at_589_nm": 1.841, "abbe_number": null, "onset_of_direct_absorption_at_1_per_μm_eV": 1.0, "onset_above_band_gap_eV": 0.02, "onset_of_direct_absorption_at_10_per_μm_eV": 1.41, "direct_absorption_at_589_nm_per_μm": 66, "efficiency_of_an_ideal_solar_cell_0.5_μm_thick_by_direct_absorption_percent": 30.6}, "ground_state": {"method": "r²SCAN+rVV10", "program": "dft", "energy_above_hull_meV_per_atom": 48, "magnetic_order": "none"}, "notes_on_the_results": {"notes": ["Spin–orbit coupling takes much of HSE06's gap, so this spectrum, which lacks it, may be far from the real one.", "Every transition is moved up by 0.15 eV, which makes the least direct gap 1.00 eV, as in HSE06. That is also its band gap, to within 0.02 eV.", "The transition across r²SCAN+rVV10's least direct gap, at a point near k = (0.46, 0, 0), is allowed: its Kane energy 2|p|²/m is 1.92 eV, as a mean over polarisations (2.9 across c and 0.00 along c).", "Some polarisation reaches 1 per μm at 1.00 eV, and at 1.77 eV all of them do, a spread of 0.77 eV. By axis, it is first reached at 1.00 eV across c and 1.77 eV along c.", "Up to 8 eV, the mean ε₂, smoothed by 0.1 eV, has peaks of 25 at 2.1 eV, 9.5 at 4.4 eV and 6.6 at 6.0 eV.", "Light of 589 nm lies above the direct gap, so the index there is the real part of a complex one, which we haven't tested and which can change fast with the wavelength. The mean index doesn't rise from 656 nm to 486, where it is 4.51 and 2.90, so it has no Abbe number.", "The mean indices, the absorption, its onsets and the efficiency are from n and k averaged over the three principal polarisations, whose permittivities are the eigenvalues of the complex tensor. The electronic permittivity is the mean of those eigenvalues in the static limit, and so needn't be the mean index squared. At 589 nm the three polarisations have indices of 3.24, 5.08 and 5.08, and coefficients 4πk/λ of 3.8, 98 and 98 per μm. Where the polarisations differ much, a real film or powder can be far from their mean, depending on its grains' size and orientation.", "Sunlight (AM1.5G) offers 49.0 mA/cm² above the band gap of 0.99 eV, of which a film 500 nm thick on a mirror, with no reflection at its front, absorbs 47.7. With only the radiative loss of a perfect absorber with that gap, a film's efficiency would be 30.6%.", "Spin–orbit coupling, which is left out, narrows the least direct gap by 0.59 eV, and may move the onsets by as much. A solar cell's efficiency could be far from this one.", "Spin–orbit coupling may invert these bands, which would make this spectrum's edge false."]}, "run_times": {"this_property": ["HSE06 single point with band energies (10 atoms, 98 k-points, bands at 6 k-points): 36 s on 16 vCPUs (AMD EPYC).", "r²SCAN+rVV10 single point with independent-particle optics, 2 runs (10 atoms, 144 k-points): 25 s (1 k-point for the optics, 26 empty bands) and 3.1 min (54 empty bands, k·p interpolation between the k-points) on 4 vCPUs (AMD EPYC).", "Together these used 24 vCPU-minutes."]}}